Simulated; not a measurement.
{"formula": "CaCu3O4", "space_group": "Cmmm", "property": "magnetic ground state among collinear orders", "method": {"name": "r²SCAN", "program": "dft", "known_error": "On insulators without a U in our tests, it told rightly whether a magnet has a net moment or is an antiferromagnet in 124 of 135, missed measured ordered moments by 0.4 μB on average, and gave an order to 9 of 22 that really have none. Its competing phases and elements may have used one too. Put on one zero, their energies agreed within 0.13 meV per atom in nine of ten, but about one magnetic run in fifty ended in another state."}, "notes": ["The moments are spins alone, and a site's is that within a sphere whose radius is about 0.4 of its atom's shortest bond.", "A label such as Cu1 counts that element's sites, in the structure's order."], "caution": "Some of these results are doubtful; see the notes after them.", "structure": {"cell": {"a": 5.421, "b": 10.829, "c": 3.271}, "sites": [["Ca", "2a", 0, 0, 0], ["Cu", "2c", 0.5, 0, 0.5], ["Cu", "4j", 0, 0.2505, 0.5], ["O", "8q", 0.2468, 0.1237, 0.5]], "relaxed_in": "r²SCAN", "starting_structure": "a calculated one from the Alexandria database"}, "values": {"magnetic_order": "antiferromagnetic", "kind_of_order_is_decided_in_this_method": true, "net_moment_μB_per_formula_unit": 0.0, "site_moments_μB": {"Cu1": [0.49, -0.49], "Cu2": [0.57, -0.57], "O": [0.08, -0.08]}, "list_of_orders": [{"order": "the ground state's order (spins opposed in all of the Cu1–Cu2 pairs at 2.70 Å, none of the Cu2–Cu2 pairs at 2.71 Å, all of the Cu1–Cu1 pairs at 3.27 Å and all of the Cu1–Cu2 pairs at 3.83 Å)", "energy_meV_per_magnetic_atom": -2.4}, {"order": "spins opposed in none of the Cu1–Cu2 pairs at 2.70 Å, all of the Cu2–Cu2 pairs at 2.71 Å, all of the Cu1–Cu1 pairs at 3.27 Å and all of the Cu1–Cu2 pairs at 3.83 Å", "energy_meV_per_magnetic_atom": -1.2}, {"order": "spins opposed in all of the Cu1–Cu2 pairs at 2.70 Å, none of the Cu2–Cu2 pairs at 2.71 Å, none of the Cu1–Cu1 pairs at 3.27 Å and all of the Cu1–Cu2 pairs at 3.83 Å", "energy_meV_per_magnetic_atom": 0}]}, "ground_state": {"method": "r²SCAN", "program": "dft", "energy_above_hull_meV_per_atom": 67}, "notes_on_the_results": {"notes": ["By their coarse meshes of k-points, the list's energies can be several meV off.", "The crystal lies 67 meV per atom above another structure of this formula, one from the Materials Project in space group Pm-3n.", "Spins are opposed in all of the Cu1–Cu2 pairs at 2.70 Å and in none of the Cu2–Cu2 pairs at 2.71 Å. The pairs that O bridges at over 140° are Cu–O–Cu at 3.83 Å (179°), all opposed.", "This is the lowest state found from 15 collinear starts. The list's distances and energies, per Cu, are from rougher runs with fewer k-points, on the structure relaxed from parallel spins. With the full k-points, and relaxed only where that promised a gain, this state lies 2.3 meV per Cu below the state that parallel spins led to. Relaxing this order promised next to no gain, so its structure is the one to which the parallel start relaxed. Some spins of a parallel start turned over by themselves, so there is no relaxed parallel state to compare with. The list leaves out further states, from +1.2 up.", "Without a U, the gap in r²SCAN of a compound with moments on an open d shell can be several times too narrow."]}}